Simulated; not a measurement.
{"material": "amorphous Sb₅₂S₄₈", "family": "selector and phase-change alloys", "design": {"base": "Sb", "second": "S", "second_percent": 48, "third": null, "third_percent": 0, "fourth": null, "fourth_percent": 0}, "nominal_atomic_percent": {"S": 48.0, "Sb": 52.0}, "method": "One cell of this glass, which learned potentials quenched from the melt and DFT then relaxed. One cell's values scatter about the glass's. The melts were cooled under a load, which was chosen to bring six trial glasses near their measured densities. So fast a quench leaves more disorder than a real glass has, and the composition may really crystallise or unmix. VASP then calculated the cells in r²SCAN+rVV10 at one k-point, without spin. A cell counts as relaxed if no force is over 0.15 eV/Å. A learned potential proposes how the ions follow a strain or a field, and directions in which it slides are pinned. That can leave one cell's modulus a fifth too high. The moduli are Voigt's averages, an upper bound. Neighbours are counted within 0.4 Å of the sum of their covalent radii but not across four-membered rings, and their means are over the atoms. The mean bond length averages each kind of bond's median. The formation energy is from the elements' crystals and molecules, whose runs had their own cutoff and k-meshes, with no correction. The electrons' responses are plain r²SCAN's. The spectrum is of independent electrons on a finer mesh, with the empty bands raised by HSE06's shift. Tauc's line is fitted where α is 100,000 to 400,000 per cm. The index is at 1550 nm, from that spectrum alone. The index leaves out the defects' absorption, below the Tauc gap or under 0.25 eV in r²SCAN. A nearly gapless cell's index can be a fifth from the others'.", "check_against_measurements": {"summary": "Against measurements on chalcogenide films and glasses, this method's mean error, and its root-mean-square error in a change, were: density 3% low and 4% (32 cases, and 1 with no value); Young's modulus 14% low and 20% (32 cases); index 7% high and 11% (18 cases); dielectric constant κ 4% high and 24% (8 cases, and 2 with no value); Tauc gap 22% low and 29% (27 cases). Over amorphous materials of all sorts, they were 1% high and 2% for 50 bond lengths, and 1% high and 13% for 53 coordination numbers. Between like materials the Tauc gap did no better than predicting no change. There were too few cases to judge dielectric constant κ. No formation energy or thermal conductivity was compared.", "properties": {"density": {"bar": "met", "least_change_taken_as_resolved": "10%"}, "Young's modulus": {"bar": "missed, with an error in a change of 20%, against a bar of 13% and 44% for predicting no change", "least_change_taken_as_resolved": "22%"}, "refractive index": {"bar": "missed, with an error in a change of 11%, against a bar of 3.5% and 22% for predicting no change", "least_change_taken_as_resolved": "13%"}, "mean bond length": {"bar": "missed, with an error in a change of 2.7% among films, against a bar of 2% and 22% for predicting no change", "least_change_taken_as_resolved": "4%"}, "mean coordination number": {"bar": "missed, with an error in a change of 13% (15% among films), against a bar of 10% and 69% for predicting no change", "least_change_taken_as_resolved": "17%"}}, "failed": {"Tauc gap, between like materials": "an error in a change of 29%, against a bar of 9% and 24% for predicting no change"}}, "atoms_in_the_cell": {"S": 48, "Sb": 52}, "density_g_per_cm3": 4.595, "youngs_modulus_gpa": 23.449, "mean_coordination": 2.6, "mean_bond_length_angstrom": 2.612, "formation_energy_ev_per_atom": -0.132, "refractive_index": 3.602, "tauc_gap_ev": 1.067, "bulk_modulus_gpa": 17.445, "shear_modulus_gpa": 9.189, "hse06_gap_between_levels_at_gamma_ev": 0.841, "failures": ["It gave no response to a field. Its Born charges missed their sum rule by over 0.1 e an atom, as a stalled run's can, and it is left out."], "structure_from_the_learned_potential": {"cubic_cell_side_angstrom": 14.064, "positions_angstrom": {"S": [[7.051, 7.355, 13.47], [7.927, 9.894, 10.807], [4.095, 0.612, 2.993], [7.628, 12.976, 12.745], [8.743, 13.103, 5.956], [13.603, 12.275, 10.389], [0.539, 1.18, 12.266], [2.966, 10.197, 11.618], [5.399, 2.277, 13.946], [6.838, 6.36, 10.188], [13.06, 9.91, 5.221], [0.05, 5.016, 12.674], [0.869, 12.143, 2.931], [11.843, 11.081, 2.11], [10.366, 5.582, 13.162], [8.84, 2.374, 7.133], [7.607, 2.696, 2.847], [4.06, 8.114, 8.64], [11.247, 0.075, 8.31], [13.626, 4.896, 7.253], [12.294, 7.678, 10.894], [7.026, 13.088, 9.226], [9.466, 13.747, 2.377], [3.661, 6.772, 4.203], [0.61, 5.44, 4.109], [1.234, 8.14, 6.689], [10.207, 9.083, 13.571], [2.991, 13.468, 10.307], [3.725, 3.605, 8.968], [0.519, 1.438, 8.259], [4.458, 9.325, 0.915], [2.209, 13.023, 6.201], [5.763, 1.557, 6.063], [5.511, 11.987, 6.256], [3.365, 10.139, 4.791], [1.452, 6.426, 9.598], [1.509, 7.298, 1.124], [11.317, 4.268, 4.581], [0.093, 2.328, 2.483], [2.495, 2.714, 5.663], [11.045, 12.621, 13.227], [6.471, 11.654, 2.503], [12.875, 0.077, 5.225], [6.967, 6.41, 3.079], [10.827, 10.918, 7.54], [4.127, 12.879, 13.93], [13.675, 10.104, 13.163], [2.733, 4.044, 1.482]], "Sb": [[5.855, 5.107, 6.607], [1.155, 0.126, 4.265], [6.281, 10.966, 12.326], [9.031, 12.997, 10.7], [7.559, 4.69, 1.295], [6.63, 13.587, 4.742], [2.88, 1.027, 7.493], [3.683, 6.318, 1.105], [8.897, 2.437, 13.592], [11.962, 6.614, 5.007], [3.398, 11.211, 9.432], [11.807, 1.042, 2.439], [8.805, 1.822, 10.865], [1.721, 8.357, 4.231], [5.996, 2.583, 9.844], [1.839, 5.813, 7.227], [11.243, 7.784, 2.462], [3.415, 1.087, 0.62], [8.142, 5.248, 4.89], [2.686, 3.185, 11.133], [12.453, 9.078, 7.417], [1.35, 12.849, 12.066], [10.448, 5.124, 1.579], [12.209, 1.058, 11.617], [11.556, 10.42, 11.96], [0.724, 8.653, 11.45], [7.891, 4.26, 8.453], [0.193, 4.416, 10.292], [9.676, 11.732, 1.023], [11.002, 11.332, 4.989], [9.18, 9.176, 3.978], [12.478, 6.849, 13.181], [6.931, 9.578, 0.805], [5.027, 7.939, 10.903], [7.613, 11.496, 7.456], [4.588, 2.76, 4.287], [11.238, 2.418, 7.641], [9.391, 7.493, 6.26], [13.288, 12.878, 1.209], [4.092, 11.556, 2.044], [6.316, 4.577, 11.947], [11.663, 2.493, 0.015], [8.847, 7.767, 11.845], [0.523, 10.394, 9.136], [5.286, 8.617, 4.482], [13.504, 13.41, 7.51], [0.413, 4.827, 1.711], [3.678, 5.702, 12.217], [13.609, 3.393, 5.134], [6.164, 7.894, 7.269], [7.216, 0.852, 1.179], [11.124, 3.475, 10.348]]}}, "structure_relaxed_by_dft": {"cubic_cell_side_angstrom": 14.169, "positions_angstrom": {"S": [[7.182, 7.442, 13.551], [7.953, 9.95, 10.898], [4.287, 0.562, 2.929], [7.916, 13.069, 12.895], [8.936, 13.124, 5.968], [13.735, 12.286, 10.304], [0.546, 1.037, 12.423], [3.082, 10.189, 11.524], [5.419, 2.45, 14.118], [6.887, 6.417, 10.291], [12.885, 9.273, 5.468], [0.039, 5.096, 12.717], [0.392, 11.995, 3.62], [11.796, 10.962, 2.135], [10.432, 5.658, 13.281], [8.921, 2.454, 7.177], [7.652, 2.738, 2.871], [4.272, 8.306, 8.797], [11.382, 0.2, 8.39], [12.969, 5.986, 7.268], [12.43, 7.731, 10.973], [7.28, 13.23, 9.285], [9.513, 13.743, 2.285], [3.698, 6.89, 4.071], [0.307, 5.831, 4.191], [1.704, 8.261, 6.673], [10.388, 9.115, 13.63], [3.007, 13.487, 10.231], [3.738, 3.683, 8.986], [0.646, 1.555, 8.448], [4.445, 9.363, 0.62], [2.259, 13.161, 6.317], [5.864, 1.449, 6.052], [5.709, 11.96, 6.288], [3.407, 10.311, 4.548], [1.543, 6.492, 9.513], [1.636, 7.391, 1.125], [11.334, 4.01, 4.581], [0.014, 2.559, 2.771], [2.533, 2.597, 5.608], [11.332, 12.638, 13.391], [6.221, 11.787, 2.315], [13.191, 0.628, 5.329], [7.069, 6.424, 3.23], [10.947, 11.125, 7.624], [4.093, 13.155, 13.84], [13.891, 10.123, 13.171], [2.702, 4.2, 1.838]], "Sb": [[5.87, 5.138, 6.687], [1.315, 0.018, 4.292], [6.408, 11.159, 12.415], [9.255, 13.127, 10.778], [7.632, 4.779, 1.369], [6.789, 13.601, 4.785], [2.968, 1.077, 7.561], [3.812, 6.346, 1.227], [9.043, 2.55, 13.73], [11.896, 6.388, 5.015], [3.384, 11.216, 9.313], [11.685, 0.857, 2.454], [8.853, 1.846, 11.017], [1.741, 8.452, 4.154], [5.875, 2.598, 9.962], [1.318, 5.919, 7.102], [11.318, 7.797, 2.477], [3.446, 1.173, 0.637], [8.192, 5.196, 5.037], [2.676, 3.284, 11.167], [12.157, 9.013, 7.803], [1.41, 12.863, 12.023], [10.526, 5.18, 1.586], [12.316, 0.964, 11.703], [11.762, 10.473, 12.017], [0.821, 8.665, 11.409], [7.85, 4.222, 8.594], [0.209, 4.557, 10.352], [9.731, 11.741, 0.862], [11.205, 11.177, 5.053], [9.256, 9.152, 4.114], [12.554, 6.94, 13.281], [6.932, 9.685, 0.776], [5.153, 8.041, 11.127], [7.829, 11.564, 7.539], [4.668, 2.667, 4.274], [11.301, 2.575, 7.787], [9.537, 7.474, 6.424], [13.397, 12.74, 1.528], [3.901, 11.545, 1.756], [6.344, 4.638, 12.028], [11.837, 2.363, 0.023], [8.955, 7.842, 11.909], [0.505, 10.355, 9.053], [5.312, 8.773, 4.462], [13.638, 13.721, 7.621], [0.426, 5.1, 1.799], [3.727, 5.738, 12.374], [13.687, 3.227, 5.073], [6.179, 7.959, 7.253], [7.214, 0.966, 1.109], [11.195, 3.458, 10.544]]}}, "run_times": ["melt and quench on a learned NEP in LAMMPS, and an anneal on PET-MAD-S 1.6, 6 runs (100 atoms): 863 to 1,186 s each on 4 vCPUs (AMD EPYC).", "r²SCAN+rVV10 relaxation in VASP, 6 runs (100 atoms): 772 to 1,728 s each on 16 vCPUs (AMD EPYC, Intel Xeon).", "r²SCAN response to a field in VASP, 3 runs (100 atoms): 3,052 to 7,864 s each on 16 vCPUs (AMD EPYC).", "r²SCAN+rVV10 elastic constants in VASP, 5 runs (100 atoms): 814 to 1,190 s each on 16 vCPUs (AMD EPYC, Intel Xeon).", "HSE06 levels in VASP, 4 runs (100 atoms): 195 to 302 s each on 16 vCPUs (AMD EPYC).", "r²SCAN optical spectrum in VASP, 4 runs (100 atoms): 480 to 749 s each on 16 vCPUs (AMD EPYC, Intel Xeon).", "r²SCAN response to a field in VASP, with no result: 5,568 s on 16 vCPUs (AMD EPYC).", "r²SCAN+rVV10 elastic constants in VASP, with no result: 1,387 s on 16 vCPUs (AMD EPYC).", "r²SCAN+rVV10 force constants in VASP (100 atoms): 406 s on 16 vCPUs (Intel Xeon)."]}